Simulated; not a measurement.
{"property": "XPS core-level shifts at a defect", "host": "α-Al₂O₃", "formula": "Al2O3", "space_group": "R-3c", "defect": "a vacancy of O next to a vacancy of O", "symbol": "v_O–v_O(+2)", "charge": 2, "series": ["Core-level shifts of the host's atoms around native defects in α-Al₂O₃"], "method": "Every value is calculated by DFT, and not measured, in the plane-wave PAW program VASP 6.6.1. The cell has 190 sites, on a lattice from r²SCAN in our DFT code, with one mean-value k-point, a cutoff of 410 eV and the PAW files Al_GW and O. The start is the lowest state of this charge in an earlier search of many sites, shapes and spins, in r²SCAN and HSE06. Its relaxation is in the meta-GGA r²SCAN, as a closed shell. That state's bonds, charges and core levels are used to choose at most three atoms, within 5.5 Å of the defect. On that structure, r²SCAN, the screened hybrid HSE06 and the GGA PBEsol give each one's binding energy as the difference of two total energies (ΔSCF), without and with a whole core hole. Its electron leaves the cell, the valence electrons relax, and the atoms and the other core electrons are held. The hole has no spin, and there is no spin–orbit coupling. Such an energy holds a constant of the PAW file, so only its shift is given, from a reference in the same supercell. Our own code aligns each cell with the perfect one by its far atoms' core levels, and takes out the potential of a charged defect's images, as Kumagai and Oba's point charges (Phys. Rev. B 89, 195205) in the crystal's calculated static permittivity. Bader charges are from critic2, with the smooth valence density summed in the whole density's basins, so they can differ from all-electron ones. The warm-ups start from neutral atoms' density, which in a charged cell draws a harmless warning from VASP's mixer (BRMIX).", "definitions": "A positive shift is to a higher binding energy. It's that between two peaks of one sample, with one Fermi level, in the limit of few defects. A defect that moves the Fermi level also moves all the peaks together, which isn't counted. A charged defect's own potential is counted, with no screening by free carriers or by a nearby defect of the other sign. The initial-state part is from the Kohn–Sham core level in the ground state, and the screening part is the rest, which is negative where the electrons screen the hole better than at the reference. The final state is the one that an SCF with a closed shell reached, and there are no satellites, widths or intensities. Few atoms lie beside a dilute defect, so a shift doesn't show that its peak could be seen. A small v is a vacancy.", "lab_check": "This method missed its lab check, whose mark was a mean miss of 25%. On 36 shifts of a host's atom with one or two known bonds changed, r²SCAN's mean miss was 0.63 eV, or 56% of the measured shifts' mean size (59% in HSE06 and 52% in PBEsol). Of the 34 that were measured at 0.3 eV or more, it gave 33 the right sign and 1 almost no shift, but it gave the smaller shift of Si–H in silicon the wrong sign. All are lines of O, C, Si, Ge or As, so no metal's line was checked, and none was measured at a lone defect in a bulk crystal. They are of the same bond at a surface, at an interface or in a film, where its strain, screening and charge differ. Our shift was too large in 13 of the 14 where our defect was charged (mostly O–H), and too small in 15 of the 22 where it was neutral. On 6 shifts between two forms of a guest, mostly in heavily doped or implanted samples, r²SCAN's mean miss was 2.55 eV (89%), with every sign right. Most of that miss is from two shifts in SiO₂ between forms of opposite charge, which it made about 2.5 times too large.", "known_error": "In our tests in r²SCAN, a cell about twice as large moved 35 shifts at 16 charged defects by a mean 0.02 eV (1.5% of their mean size) and at most 0.08, and 12 shifts at 6 neutral ones by a mean 0.04 eV (6%) and at most 0.15, at a deep defect in silicon. A cutoff of 600 eV with harder PAW files for the light elements moved 20 shifts by a mean 0.01 eV (0.7%). Like atoms' core levels in the perfect cells differ by up to 0.04 eV, and mostly by under 0.01, so a shift of under 0.1 eV means little. Searching 61 defects again, with three times the random moves, found a lower state at 7 of their 183 stable charges (4%).", "notes": ["Any electrons in the empty site are counted in its neighbours' Bader charges, and can be shared out unevenly among like atoms, so only their sum is reliable.", "In our tests on a few gas molecules, the frozen core of this PAW file for Al put two Al 2p shifts a mean 0.15 eV (12%) off all-electron ΔSCF's in PySCF."], "lines": [{"line": "Al 2p", "atom": "Al1", "which": "the Al whose bonds the defect changes most, or one of several such, which is on or near a site of its own, 1.9 Å from the nearest part of the defect", "neighbours_in_r²SCAN": "4 O at 1.82 to 1.96 Å", "Bader_charge_in_r²SCAN_e": 1.79, "against": "the line of Al in the perfect crystal", "shift_eV": {"r²SCAN": 0.07, "HSE06": 0.14, "PBEsol": 0.23}, "agreement_between_methods": "The three methods don't settle the sign, as at least one is within 0.1 eV of zero. They span 0.16 eV, or 109% of their mean size.", "parts_in_r²SCAN_eV": {"initial_state": 0.69, "screening": -0.62}, "alignment_and_images_included_in_r²SCAN_eV": 0.58, "reference_sites_in_r²SCAN": [{"neighbours": "6 O at 1.86 to 1.97 Å", "Bader_charge_e": 2.51}]}, {"line": "O 1s", "atom": "O8", "which": "of the O at and around the defect, the one with the largest initial-state shift, which is on or near a site of its own, 2.4 Å from the nearest part of the defect", "neighbours_in_r²SCAN": "4 Al at 1.89 to 1.94 Å", "Bader_charge_in_r²SCAN_e": -1.7, "against": "the line of O in the perfect crystal", "shift_eV": {"r²SCAN": 0.92, "HSE06": 0.94, "PBEsol": 0.9}, "agreement_between_methods": "The three methods agree on the sign. They span 0.04 eV, or 4% of their mean size.", "parts_in_r²SCAN_eV": {"initial_state": 1.14, "screening": -0.22}, "alignment_and_images_included_in_r²SCAN_eV": 0.56, "reference_sites_in_r²SCAN": [{"neighbours": "4 Al at 1.86 to 1.97 Å", "Bader_charge_e": -1.67}]}, {"line": "Al 2p", "atom": "Al3", "which": "of the Al at and around the defect, the one with the largest initial-state shift, which is on or near a site of its own, 2.1 Å from the nearest part of the defect", "neighbours_in_r²SCAN": "5 O at 1.82 to 1.94 Å", "Bader_charge_in_r²SCAN_e": 2.46, "against": "the line of Al in the perfect crystal", "note": "With the hole the far atoms feel only part of the charge that they do of a hole in the perfect crystal (74% in PBEsol). So some charge may have fallen towards that hole, or another final state may lie close by, and this shift is less sure.", "shift_eV": {"r²SCAN": 0.72, "HSE06": 0.79, "PBEsol": 0.72}, "agreement_between_methods": "The three methods agree on the sign. They span 0.07 eV, or 9% of their mean size.", "parts_in_r²SCAN_eV": {"initial_state": 1.0, "screening": -0.28}, "alignment_and_images_included_in_r²SCAN_eV": 0.55, "reference_sites_in_r²SCAN": [{"neighbours": "6 O at 1.86 to 1.97 Å", "Bader_charge_e": 2.51}]}], "structure_in_r²SCAN": {"shape": "A 4-fold site of O is empty. A 4-fold site of O is empty. The two empty sites are 2.62 Å apart.", "largest_force_eV_per_Å": 0.03, "triplet_above_the_closed_shell_at_this_structure_and_k_point_eV": 0.96, "nearest_and_most_shifted_atoms": {"columns": "atom, x, y and z (Å from the defect's middle), Bader charge (e), and initial-state shift (eV; Al 2p and O 1s) from its own site in the perfect crystal, or for one of the defect's own atoms from its reference", "rows": ["Al1 0.001 -1.415 0.206 +1.79 +0.69", "Al2 -0.002 1.417 -0.205 +1.82 +0.69", "Al3 -2.560 -0.011 2.040 +2.46 +1.00", "Al4 2.562 0.011 -2.041 +2.46 +1.00", "Al5 0.056 1.474 2.529 +2.48 +0.92", "Al6 -0.056 -1.474 -2.530 +2.48 +0.92", "O7 0.738 -2.551 -1.124 -1.70 +1.14", "O8 -0.738 2.552 1.124 -1.70 +1.14", "O9 -1.439 -1.382 -1.118 -1.71 +0.87", "O10 1.439 1.383 1.117 -1.71 +0.87", "O11 -1.641 1.237 3.210 -1.69 +1.05", "O12 1.642 -1.236 -3.210 -1.69 +1.06", "O13 -0.875 0.000 -3.204 -1.68 +0.85", "O14 0.876 0.000 3.204 -1.68 +0.85", "O15 -1.655 -1.237 3.200 -1.68 +0.93", "O16 1.656 1.237 -3.200 -1.68 +0.94"]}, "primitive_cell_Å": ["-4.7596 0.0000 0.0000", "2.3798 -4.1219 0.0000", "-2.3798 1.3740 4.3321"], "supercell_matrix": [[-2, -3, -1], [0, 2, -1], [3, 0, -1]], "nearest_image_Å": 12.7}, "run_times": ["r²SCAN relaxation in VASP, with core levels and a triplet's single point (188 atoms): 549 s on 16 vCPUs (Intel Xeon).", "r²SCAN relaxation of the perfect cell in VASP, with core levels and Bader charges (190 atoms): 284 s on 16 vCPUs (AMD EPYC).", "r²SCAN single point in VASP, and its Bader charges in critic2, 2 runs (188 to 190 atoms): 215 to 226 s each on 16 vCPUs (AMD EPYC, Intel Xeon).", "r²SCAN single points without a core hole and with each, in VASP, from a semilocal warm-up, 3 runs (188 to 190 atoms): 305 to 679 s each on 16 vCPUs (AMD EPYC).", "HSE06 single point without a core hole, in VASP, from a semilocal warm-up, 2 runs (188 to 190 atoms): 979 to 1,329 s each on 16 vCPUs (AMD EPYC).", "HSE06 single point with a core hole, in VASP, from a semilocal warm-up, 5 runs (188 to 190 atoms): 857 to 1,133 s each on 16 vCPUs (AMD EPYC, Intel Xeon).", "PBEsol single points without a core hole and with each, in VASP, from a semilocal warm-up, 3 runs (188 to 190 atoms): 177 to 348 s each on 16 vCPUs (AMD EPYC, Intel Xeon).", "PBEsol single point without a core hole, in VASP, from a semilocal warm-up (190 atoms): 63 s on 16 vCPUs (Intel Xeon)."]}